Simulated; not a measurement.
{"formula": "ThPSe", "space_group": "P4/nmm", "property": "Bader charges", "method": {"name": "r²SCAN, with Bader's analysis of the density", "program": "our DFT code", "known_error": "In our tests on over 100 crystals, our DFT code's and VASP's mean charges of an element differed by 0.01 e in the median, and by about 0.3 e at most, in perchlorates, where our DFT code's match a calculation with all the electrons."}, "notes": ["A Bader charge is not an oxidation state: in a salt it's usually smaller, and in an alloy it also counts how the atoms share the space.", "Our own script averages the atoms' charges, and gives any maximum of the density on a bond between two like atoms of a non-metal or metalloid to those atoms.", "Electrons between the atoms, as in an electride, count as an atom's unless the density has a maximum there.", "The values leave out spin–orbit coupling.", "The remaining notes are on the crystal's structure and ground state.", "A real form can lie above another if it is made at high pressure or temperature. DFT can also misrank two forms, as r²SCAN puts rutile above anatase, and hcp Co above bcc."], "structure": {"origin_choice": 2, "cell": {"a": 4.094, "c": 8.398}, "sites": [["Th", "2c", 0.25, 0.25, 0.2504], ["P", "2a", 0.75, 0.25, 0], ["Se", "2c", 0.25, 0.25, 0.6311]], "relaxed_in": "r²SCAN", "starting_structure": "a calculated one from the Materials Project"}, "values": {"mean_charges_e": {"Th": 2.1, "P": -0.91, "Se": -1.19}, "mean_basin_volumes_Å3": {"Th": 20.7, "P": 21.4, "Se": 28.3}}, "ground_state": {"method": "r²SCAN", "program": "our DFT code", "energy_above_hull_meV_per_atom": 53, "magnetic_order": "none"}, "notes_on_the_results": {"notes": ["The remaining notes are on the crystal's structure and ground state.", "The crystal lies 53 meV per atom above another structure of this formula, one from our own calculations in space group P2_1/c."]}, "run_times": {"this_property": ["Our DFT code, r²SCAN single point with Bader charges (6 atoms, 576 k-points): 15 s on 4 vCPUs (AMD EPYC)."]}}